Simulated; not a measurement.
{"formula": "Ba2NiAu6Ge", "space_group": "R-3m", "property": "electric field gradients and quadrupole couplings", "method": {"name": "r²SCAN", "program": "our DFT code", "known_error": "These runs use's own PAW data, which differ from the ground state's."}, "notes": ["The gradients are for atoms at rest. Vzz is the tensor's principal value of largest size. A coupling is the size of eQVzz/h, for the isotope's tabulated quadrupole moment Q (Stone, IAEA, INDC(NDS)-0833, 2021).", "Spin–orbit coupling is left out, which can move the gradients at and beside Au. In our tests it moved some heavy elements' by next to nothing, and Bi's in Bi₂Se₃ by over half."], "caution": "Some of these results are doubtful; see the notes after them.", "structure": {"cell": {"a": 6.809, "c": 17.799}, "sites": [["Ba", "6c", 0, 0, 0.2809], ["Ni", "3a", 0, 0, 0], ["Au", "18h", 0.1414, 0.8586, 0.1043], ["Ge", "3b", 0, 0, 0.5]], "relaxed_in": "r²SCAN", "starting_structure": "a calculated one from the Alexandria database"}, "values": {"sites": {"Ba": {"Vzz_1e21_V_per_m2": -0.47, "asymmetry": 0.0, "isotope": "137Ba", "quadrupole_coupling_size_MHz": 2.71, "highest_NQR_line_MHz": 1.35}, "Ni": {"Vzz_1e21_V_per_m2": 0.9, "asymmetry": 0.0, "isotope": "61Ni", "quadrupole_coupling_size_MHz": 3.53, "highest_NQR_line_MHz": 1.76}, "Au": {"Vzz_1e21_V_per_m2": -29.3, "asymmetry": 0.12, "Vzz_axis": "towards a neighbouring Ge", "isotope": "197Au", "quadrupole_coupling_size_MHz": 388, "highest_NQR_line_MHz": 194}, "Ge": {"Vzz_1e21_V_per_m2": 4.67, "asymmetry": 0.0, "isotope": "73Ge", "quadrupole_coupling_size_MHz": 22.1, "highest_NQR_line_MHz": 3.69}}}, "ground_state": {"method": "r²SCAN", "program": "our DFT code", "energy_above_hull_meV_per_atom": 91, "magnetic_order": "none"}, "notes_on_the_results": {"notes": ["Among the atoms of Au, Vzz lies along 3 different directions.", "By Löwdin's projections in our DFT code, Au's d orbitals hold 9.70 electrons, and dxy + dx²−y² − (dxz + dyz)/2 − dz² is +0.10, with z along the axis of Vzz. These counts move charge from anions to cations, so they compare only between sites with like neighbours, and to about 0.03 electron. A positive imbalance makes Vzz more positive, but uneven p orbitals, which aren't counted, often outweigh it.", "The gradient at Au is less sure than the known error says. Those of linear gold(I) were 11 to 38% too small, and those of square-planar gold(III) up to 1.9 mm/s off, most of all where the measured one is near zero.", "The gradient at Ni is less sure than the known error says. In our repeats of gradients over 0.3 × 10²¹ V/m² that passed our other checks, our DFT code's and VASP's sizes differed by over a quarter at 17 of 48 sites of Ni, against 4% of the sites of most other elements.", "At Ba, Ni and Ge, a coarser mesh of k-points may change the gradient by up to a quarter, or by 0.04 × 10²¹ V/m² where it is small."]}, "run_times": {"this_property": ["Our DFT code, r²SCAN single point with electric field gradients (10 atoms, 12×12×12 k-mesh): 88 s on 4 vCPUs (Intel Xeon).", "Our DFT code, r²SCAN single point with electric field gradients on a coarser k-mesh as a check (10 atoms, 1,024 k-points): 92 s on 4 vCPUs (Intel Xeon).", "Our DFT code, r²SCAN single point (10 atoms, 432 k-points): 45 s on 4 vCPUs (Intel Xeon).", "Together these used 15 vCPU-minutes."]}}